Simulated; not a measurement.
{"formula": "NbN", "space_group": "P6_3/mmc", "property": "band gap", "method": {"name": "HSE06, without phonons or spin–orbit coupling", "program": "dft", "known_error": "In our tests HSE06 closed several narrow gaps, of up to 0.3 eV, and an optical one of 0.75 eV. A zero can also be false where the real crystal has a lower symmetry."}, "notes": ["The calculation keeps the crystal's symmetry, so it could miss a gap that needs orbitals or charges to order, or atoms to pair."], "caution": "The crystal's structure or ground state is in some doubt; see the notes after the results.", "values": {"band_gap_eV": 0.0}, "measured": ["Measured on NbN (Fm-3m): band gap 0 eV (a metal, no gap).", "Measured on NbN (phase not stated): band gap 0 eV (a metal, no gap)."], "structure": {"cell": {"a": 3.047, "c": 10.811}, "sites": [["Nb", "4f", "1/3", "2/3", 0.6203], ["N", "2a", 0, 0, 0], ["N", "2c", "1/3", "2/3", 0.25]], "relaxed_in": "r²SCAN", "starting_structure": "a calculated one from the Materials Project"}, "ground_state": {"method": "r²SCAN", "program": "dft", "energy_above_hull_meV_per_atom": 246, "band_gap_eV": 0.0, "magnetic_order": "none"}, "notes_on_the_results": {"notes": ["The remaining notes are on the crystal's structure and ground state.", "The crystal lies 246 meV per atom above another structure of this formula, one built by analogy with a form of TaN, in space group P-62m.", "Another structure of this formula, one from the Materials Project in space group P-6m2, lies 240 meV per atom below the crystal."]}, "run_times": {"this_property": ["HSE06 single point with band energies (8 atoms, 243 k-points, bands at 3 k-points): 35 s on 16 vCPUs (AMD EPYC).", "HSE06 single point (8 atoms, 243 k-points): 15 s on 16 vCPUs (Intel Xeon).", "Together these used 13 vCPU-minutes."]}}